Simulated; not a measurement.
{"formula": "CaNbO3", "space_group": "R3c", "property": "surface energy and work function", "of": {"face": "(1 0 -1 1)", "terminations": ["half a plane of O, with Nb at 0.78 Å, O at 1.56 Å and Ca at 1.86 Å beneath it as cut", "half a plane of O, with O at 0.33 Å and Ca at 0.43 Å beneath it as cut"]}, "method": {"name": "r²SCAN on a slab", "program": "dft", "known_error": "In our r²SCAN tests on four faces of Fe and Ni, work functions were 0.25 to 1.0 eV too low, and Fe's mean surface energy matched measurement; other magnets' are untested."}, "notes": ["The slab was started in the crystal's magnetic order, and no other was tried at the face.", "The surface stress is rough: in our test on one face of a metal, it went from 0.8 to 1.9 N/m with the mesh and the thickness.", "The cut leaves half of one plane on each side, and a face that ends in a whole plane can have very different values.", "The slab's two sides differ, so its energy and stress are their means, and any pair of numbers is in the order of the terminations.", "The slab is bare and stoichiometric. A learned potential (PET-OMat) chose its cut and starting positions, from which r²SCAN relaxed it, with its middle held. A reconstruction may have been missed, and no other thickness was tried.", "The remaining notes are on the crystal's structure and ground state.", "Without a U, r²SCAN can turn an insulating oxide or halide with moments into a metal.", "r²SCAN can give a metal moments that are too large, or that the real one lacks, and can choose the wrong order."], "caution": "Some of these results are doubtful; see the notes after them.", "values": {"mean_surface_energy_J_per_m2": 1.41, "work_function_eV": [3.61, 1.76], "mean_tensile_surface_stress_averaged_over_directions_N_per_m": 0.9, "outer_atoms_move_out_from_slab_middle_A": [{"O": 0.07}, {"O": -0.11}]}, "structure": {"cell": {"a": 5.6, "c": 13.708}, "sites": [["Ca", "6a", 0, 0, 0], ["Nb", "6a", 0, 0, 0.2358], ["O", "18b", 0.0898, 0.3376, 0.3162]], "relaxed_in": "r²SCAN", "starting_structure": "a calculated one from the Open Quantum Materials Database", "slab": {"atoms": 60, "thickness_A": 13.7, "surface_cell": {"a": 5.6, "b": 9.69, "gamma": 90.0}}}, "ground_state": {"method": "r²SCAN", "program": "dft", "energy_above_hull_meV_per_atom": 84, "magnetic_order": "ferromagnetic", "kind_of_order_is_decided_in_this_method": false}, "notes_on_the_results": {"notes": ["Those differ slightly, which adds to the error of any difference between the runs, and can by itself fail a check.", "Relaxing moves O atoms by up to 1.1 Å, so the values are of a face that has rearranged, and may no longer end as it was cut.", "The cut breaks 11.1 Ca–O (2.37 to 2.63 Å) and 11.1 Nb–O (2.02 to 2.04 Å) bonds per nm², besides 5.5 Ca–O (3.04 Å) contacts, for the two new faces together.", "Another cut of this face gives 1.55 J/m², as the mean of its two sides.", "Another cut of this face, which the learned potential puts about as low or lower, wasn't calculated to the end or failed a check.", "The remaining notes are on the crystal's structure and ground state.", "Another structure of this formula, one from the Materials Project in space group Pnma, lies 23 meV per atom below the crystal.", "The magnetic order is undecided, since a rougher run with opposed spins, which are slight within the atomic spheres, ended near or below parallel spins and wasn't followed up."]}, "run_times": {"this_property": ["The learned potential PET-OMat, first guess at the structure, which DFT may not use (10 atoms): 8 s on 4 vCPUs (AMD EPYC).", "The learned potential PET-OMat, screening and relaxations of candidate slabs, 3 runs (at most 96 atoms): from 85 s (1 face) to 4.5 min (13 faces) on 16 vCPUs (AMD EPYC), summing to 7.3 min.", "r²SCAN relaxation in a fixed cell, 4 runs (spin-polarised, cell with vacuum): from 2.4 min (30 atoms, 49 k-points, 8 steps) to 15 min (60 atoms, 28 k-points, 9 steps) on 16 vCPUs (Intel Xeon), summing to 32 min.", "r²SCAN single point, 12 runs (spin-polarised): from 45 s (10 atoms, 1,500 k-points) to 14 min (60 atoms, 60 k-points, cell with vacuum) on 16 vCPUs, summing to 57 min.", "r²SCAN relaxation in a fixed cell (30 atoms, 49 k-points, spin-polarised, cell with vacuum, 9 steps): 25 min on 16 vCPUs (Intel Xeon).", "r²SCAN single point (30 atoms, 100 k-points, spin-polarised, cell with vacuum): 7.4 min on 16 vCPUs (Intel Xeon).", "Together these used 34 vCPU-hours.", "These runs were for 5 cuts of its faces together."]}}